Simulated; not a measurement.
{"formula": "La2Pd9Sn4", "space_group": "P-3m1", "property": "electric field gradients and quadrupole couplings", "method": {"name": "r²SCAN", "program": "our DFT code", "known_error": "In our tests on 74 crystals, 83 quadrupole couplings of various elements lay typically 10% from the measured ones, and within 25% four times in five, though small ones can be far off."}, "notes": ["The gradients are for atoms at rest. Vzz is the tensor's principal value of largest size. A coupling is the size of eQVzz/h, for the isotope's tabulated quadrupole moment Q (Stone, IAEA, INDC(NDS)-0833, 2021). A site's number counts its element's sites in the structure's order.", "Spin–orbit coupling is left out, which can move the gradients at and beside Sn. In our tests it moved some heavy elements' by next to nothing, and Bi's in Bi₂Se₃ by over half."], "caution": "Some of these results are doubtful; see the notes after them.", "values": {"sites": {"La": {"Vzz_1e21_V_per_m2": -5.86, "asymmetry": 0.0, "Vzz_axis": "along c (towards a neighbouring Pd)", "isotope": "139La", "quadrupole_coupling_size_MHz": 29.2, "highest_NQR_line_MHz": 6.26}, "Pd1": {"Vzz_1e21_V_per_m2": 0.92, "asymmetry": 0.0, "isotope": "105Pd", "quadrupole_coupling_size_MHz": 14.7, "highest_NQR_line_MHz": 4.41}, "Pd2": {"Vzz_1e21_V_per_m2": -3.01, "asymmetry": 0.0, "isotope": "105Pd", "quadrupole_coupling_size_MHz": 48.0, "highest_NQR_line_MHz": 14.4}, "Pd3": {"Vzz_1e21_V_per_m2": 0.84, "asymmetry": 0.0, "isotope": "105Pd", "quadrupole_coupling_size_MHz": 13.4, "highest_NQR_line_MHz": 4.01}, "Pd4": {"Vzz_1e21_V_per_m2": 4.17, "asymmetry": 0.0, "isotope": "105Pd", "quadrupole_coupling_size_MHz": 66.5, "highest_NQR_line_MHz": 20.0}, "Pd5": {"Vzz_1e21_V_per_m2": 2.8, "asymmetry": 0.0, "isotope": "105Pd", "quadrupole_coupling_size_MHz": 44.7, "highest_NQR_line_MHz": 13.4}, "Sn1": {"Vzz_1e21_V_per_m2": 6.78, "asymmetry": 0.0}, "Sn2": {"Vzz_1e21_V_per_m2": 5.27, "asymmetry": 0.0}}}, "structure": {"cell": {"a": 4.541, "c": 16.794}, "sites": [["La", "2d", "1/3", "2/3", 0.2529], ["Pd", "1a", 0, 0, 0], ["Pd", "2c", 0, 0, 0.1624], ["Pd", "2c", 0, 0, 0.3564], ["Pd", "2d", "1/3", "2/3", 0.0611], ["Pd", "2d", "1/3", "2/3", 0.4453], ["Sn", "2d", "1/3", "2/3", 0.6023], ["Sn", "2d", "1/3", "2/3", 0.8967]], "relaxed_in": "r²SCAN", "starting_structure": "a calculated one from the Alexandria database"}, "ground_state": {"method": "r²SCAN", "program": "our DFT code", "energy_above_hull_meV_per_atom": 98, "magnetic_order": "none"}, "notes_on_the_results": {"notes": ["The gradient at Pd1, Pd2, Pd3, Pd4 and Pd5 is what is left of large parts that cancel. In our repeats of gradients over 0.3 × 10²¹ V/m² that passed our other checks, our DFT code's and VASP's sizes differed by over a quarter at 3 of 36 sites of Pd and 12 of 55 of Pt.", "At Pd1, Pd2, Pd3, Pd4, Pd5, Sn1 and Sn2, a coarser mesh of k-points may change the gradient by up to a quarter, or by 0.04 × 10²¹ V/m² where it is small."]}, "run_times": {"this_property": ["Our DFT code, r²SCAN single point with electric field gradients, 2 runs (15 atoms): 20 s (363 k-points) and 38 s (784 k-points) on 16 vCPUs (Intel Xeon)."]}}